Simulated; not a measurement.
{"formula": "Sc6Bi3Sb2Te", "space_group": "C2/m", "property": "plasma frequency and Fermi velocity", "method": {"name": "r²SCAN+rVV10", "program": "The DFT code and BoltzTraP2 26.3.1", "known_error": "In our tests on 28 metals, its plasma frequencies missed the measured ones by 13% in the median and were mostly too high, most of all in the magnets Fe and FeSn, at 1.7 and 2.6 times the measured."}, "notes": ["BoltzTraP2 interpolated the bands from 1453 irreducible k-points. The sums over the Fermi surface are at 300 K, without spin–orbit coupling. The plasma frequency is Drude's, unscreened. All electrons are taken to have one mean free path λ, which isn't calculated. Correlations that make electrons heavier are left out."], "structure": {"cell": {"a": 18.255, "b": 4.186, "c": 8.372, "beta": 103.25}, "sites": [["Sc", "4i", 0.1684, 0, 0.5891], ["Sc", "4i", 0.1687, 0, 0.0796], ["Sc", "4i", 0.4977, 0, 0.2461], ["Bi", "2a", 0, 0, 0], ["Bi", "4i", 0.3349, 0, 0.6668], ["Sb", "4i", 0.3335, 0, 0.1674], ["Te", "2c", 0, 0, 0.5]], "relaxed_in": "r²SCAN+rVV10", "starting_structure": "a calculated one from the Alexandria database"}, "values": {"plasma_frequency_eV": 3.03, "rms_fermi_velocity_1e5_m_per_s": 5.97, "resistivity_times_mean_free_path_1e-16_ohm_m2": 32.8, "lowest_plasma_frequency_eV": 2.88, "highest_plasma_frequency_eV": 3.12, "resistivity_times_mean_free_path_along_best_axis_1e-16_ohm_m2": 30.6, "resistivity_times_mean_free_path_along_worst_axis_1e-16_ohm_m2": 36.9}, "ground_state": {"method": "r²SCAN+rVV10", "program": "dft", "energy_above_hull_meV_per_atom": 12, "magnetic_order": "none"}, "notes_on_the_results": {"notes": ["The plasma frequency is 3.12 eV along b, 3.07 normal to the ab plane and 2.88 along a, with a root mean square of 3.03. On their own k-mesh, these sums have 0.26 states per eV and atom at the Fermi level.", "The resistivity times λ is 30.6 × 10⁻¹⁶ Ω m² along b, 31.5 normal to the ab plane and 36.9 along a, with a harmonic mean of 32.8."]}, "run_times": {"this_property": ["r²SCAN+rVV10 single point with band energies, 7 runs (12 atoms, 160 k-points): from 16 s (bands at 80 k-points) to 77 s (bands at 1,453 k-points) on 16 vCPUs, summing to 4.5 min.", "BoltzTraP2, band interpolation and Boltzmann transport, 4 runs (12 atoms): from 5 s (8 bands, 205 irreducible k-points) to 14 s (8 bands, 1,453 irreducible k-points) on 4 vCPUs (Intel Xeon), summing to 32 s.", "Together these used 73 vCPU-minutes."]}}